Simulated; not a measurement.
{"formula": "Ba4MgAg", "space_group": "P4/mmm", "property": "plasma frequency and Fermi velocity", "method": {"name": "r²SCAN", "program": "The DFT code and BoltzTraP2 26.3.1", "known_error": "In our tests on 28 metals, its plasma frequencies missed the measured ones by 13% in the median and were mostly too high, most of all in the magnets Fe and FeSn, at 1.7 and 2.6 times the measured."}, "notes": ["BoltzTraP2 interpolated the bands from 198 irreducible k-points. The sums over the Fermi surface are at 300 K, without spin–orbit coupling. The plasma frequency is Drude's, unscreened. All electrons are taken to have one mean free path λ, which isn't calculated. Correlations that make electrons heavier are left out.", "These are the figures of the magnetic order that is given, and can change much with that order.", "The remaining notes are on the crystal's structure and ground state.", "r²SCAN can give a metal moments that are too large, or that the real one lacks, and can choose the wrong order."], "caution": "The crystal's structure or ground state is in some doubt; see the notes after the results.", "structure": {"cell": {"a": 4.221, "c": 15.978}, "sites": [["Ba", "2g", 0, 0, 0.3788], ["Ba", "2h", 0.5, 0.5, 0.1411], ["Mg", "1a", 0, 0, 0], ["Ag", "1d", 0.5, 0.5, 0.5]], "relaxed_in": "r²SCAN", "starting_structure": "a calculated one from the Alexandria database"}, "values": {"plasma_frequency_eV": 2.41, "rms_fermi_velocity_1e5_m_per_s": 3.56, "resistivity_times_mean_free_path_1e-16_ohm_m2": 32.0, "lowest_plasma_frequency_eV": 1.11, "highest_plasma_frequency_eV": 2.85, "resistivity_times_mean_free_path_along_best_axis_1e-16_ohm_m2": 23.1, "resistivity_times_mean_free_path_along_worst_axis_1e-16_ohm_m2": 139, "spin_polarisation_of_current_percent": 6}, "ground_state": {"method": "r²SCAN", "program": "dft", "energy_above_hull_meV_per_atom": 12, "magnetic_order": "ferromagnetic", "kind_of_order_is_decided_in_this_method": false}, "notes_on_the_results": {"notes": ["The plasma frequency is 2.85 eV in the ab plane and 1.11 along c, with a root mean square of 2.41.", "The resistivity times λ is 23.1 × 10⁻¹⁶ Ω m² in the ab plane and 139 along c, with a harmonic mean of 32.0.", "The mean plasma frequency is 1.75 eV for the majority spin and 1.66 eV for the minority spin, which add in squares. In these sums the two spins have 0.42 and 0.41 states per eV and atom, with root-mean-square velocities of 3.64 and 3.48 × 10⁵ m/s. With one relaxation time, the current's spin polarisation is 6%, in favour of the majority spin.", "The remaining notes are on the crystal's structure and ground state.", "The magnetic order is undecided, since no order with opposed spins was tried."]}, "run_times": {"this_property": ["r²SCAN single point with band energies, 5 runs (6 atoms, 288 k-points, spin-polarised): from 18 s (bands at 84 k-points) to 37 s (bands at 320 k-points) on 16 vCPUs (AMD EPYC), summing to 2.2 min.", "BoltzTraP2, band interpolation and Boltzmann transport, 3 runs (6 atoms): from 3 s (10 bands, 40 irreducible k-points) to 4 s (11 bands, 198 irreducible k-points) on 4 vCPUs (AMD EPYC), summing to 10 s.", "Together these used 37 vCPU-minutes."]}}